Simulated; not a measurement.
{"formula": "MgMnGe", "space_group": "P4/nmm", "property": "thermal expansion", "method": {"name": "the quasi-harmonic approximation to first order (Grüneisen's relation), by finite displacements in r²SCAN", "program": "The DFT code for the forces and stresses, with our own scripts for the phonons and their sums", "known_error": "In our test of r²SCAN on 24 metals, mostly elements, the mean coefficient near 300 K was typically 10% from the measured one, and nine in ten were within 27%, while along an axis r²SCAN and PBEsol differed by up to 7 × 10⁻⁶/K in seven metals, and by 17 in a layered one."}, "notes": ["The phonons are frozen waves at 3 special wavevectors, in supercells of up to 12 atoms, with the crystal pulled and pushed by up to 0.8%.", "The modes and the stiffness are kept as at 0 K, so above 300 K a real crystal's coefficient usually rises further than these do.", "The full quasi-harmonic approximation, which lets the crystal soften as it swells, is no surer than the first order. Here the full approximation takes each frequency as a straight line in the strain. In our test on seven cubic crystals, a fifth to a third of its rise over the first-order value came from that simplification.", "In our test, a finer set of wavevectors typically moved the Grüneisen parameter of a group of modes by under 0.1, but by up to 0.4, and its mean frequency by up to 6%.", "The listed modes are at the volume of 0 K, and their Grüneisen parameters are for pressure from all sides. A single mode's is less sure than a group's, above all at a low frequency.", "In a metal the axes are much less sure than their mean.", "Left out are defects, melting and other changes of phase, and any anharmonicity beyond the modes' shift with strain.", "The spins are held in their order of 0 K at every temperature, so the change of volume as that order is lost, as in Invar, is left out too, as is their heat capacity.", "Heat's excitation of an ion's low-lying d or f levels isn't calculated, so where such levels are unequally filled the axes can be far off.", "In our test of r²SCAN on magnetic metals, the mean coefficient was 1% too high for Fe, 18% too high for Co, 19% too low for Ni (against values from memory), and 2.4 times the measured one for Cr, which is near its Néel point.", "A mean coefficient is over the directions, and at one temperature unless a range is named. The bulk moduli are Reuss's bound. Those at 0 and 300 K are the static lattice's at those temperatures' volumes, so they have only the softening that comes from swelling. The modes are grouped by frequency, and their Grüneisen parameters are weighted by heat capacity. Those, the thermal pressures and any compliances are at the volume of 0 K with zero-point motion, and the mean coefficient is the thermal pressure over three times the modulus there.", "The remaining notes are on the crystal's structure and ground state.", "r²SCAN can give a metal moments that are too large, or that the real one lacks, and can choose the wrong order.", "r²SCAN's large moments on Mn made several metals' volumes over 5% too large in our tests."], "caution": "Some of these results are doubtful; see the notes after them.", "structure": {"origin_choice": 2, "cell": {"a": 4.012, "c": 6.538}, "sites": [["Mg", "2c", 0.25, 0.25, 0.3377], ["Mn", "2a", 0.75, 0.25, 0], ["Ge", "2c", 0.25, 0.25, 0.7556]], "relaxed_in": "r²SCAN", "starting_structure": "a measured one from the Crystallography Open Database"}, "values": {"mean_linear_expansion_at_300_K_1e-6_per_K": 16.4, "expansion_by_axis_at_300_K_1e-6_per_K": {"a": 16.6, "b": 16.6, "c": 16.2}, "thermal_pressure_by_axis_at_300_K_MPa_per_K": {"a": 3.1, "b": 3.1, "c": 3.5}, "compliances_at_0_K_per_TPa": {"S11 + S12": 7.43, "S13": -1.93, "S33": 8.17}, "mean_linear_expansion_by_temperature_1e-6_per_K": {"100 K": 10.2, "200 K": 15.1, "300 K": 16.4, "400 K": 16.9, "500 K": 17.1, "700 K": 17.2, "1000 K": 17.3, "1300 K": null}, "mean_linear_expansion_from_300_to_1000_K_1e-6_per_K": 17.1, "fully_quasi_harmonic_expansion_at_300_K_1e-6_per_K": 17.7, "electrons_part_of_expansion_1e-6_per_K": -0.1, "mean_gruneisen_parameter_at_300_K": 1.45, "mean_frequency_by_third_of_the_modes_cm-1": {"lowest": 111, "middle": 180, "highest": 241}, "gruneisen_parameter_by_third_of_the_modes": {"lowest": 1.1, "middle": 1.8, "highest": 1.5}, "part_of_mean_expansion_by_third_of_the_modes_1e-6_per_K": {"lowest": 4.3, "middle": 6.9, "highest": 5.4}, "thermal_pressure_at_300_K_MPa_per_K": 3.2, "zero_point_swelling_percent_of_volume": 0.7, "volume_at_300_K_Å3_per_atom": 17.84, "density_at_300_K_g_per_cm3": 4.71, "static_bulk_modulus_GPa": 67, "bulk_modulus_at_0_K_GPa": 65, "bulk_modulus_at_300_K_GPa": 63, "heat_capacity_at_constant_pressure_at_300_K_J_per_K_mol_atoms": 24.1, "specific_heat_at_300_K_J_per_g_K": 0.476, "electrons_part_of_heat_capacity_J_per_K_mol_atoms": 0.2, "calculated_wavevectors": [{"at": "Z", "percent_of_zone": 25.0, "modes_as_cm-1_and_gruneisen_parameter": [[57, 0.1], [57, 0.1], [95, 0.9], [95, 0.9], [114, 1.5], [143, 1.2], [159, 2.4], [159, 2.4], [183, 2.07], [183, 2.07], [193, 1.5], [213, 1.2], [215, 1.5], [215, 1.5], [241, 1.62], [241, 1.62], [247, 1.51], [284, 1.53]]}, {"at": "R", "percent_of_zone": 50.0, "modes_as_cm-1_and_gruneisen_parameter": [[97, 0.9], [97, 0.9], [99, 1.8], [99, 1.8], [148, 1.4], [148, 1.4], [170, 2.28], [170, 2.28], [173, 1.65], [173, 1.65], [212, 1.56], [212, 1.56], [221, 1.38], [221, 1.38], [241, 1.24], [241, 1.24], [260, 1.59], [260, 1.59]]}, {"at": "A", "percent_of_zone": 25.0, "modes_as_cm-1_and_gruneisen_parameter": [[107, 0.7], [107, 0.7], [130, 0.9], [130, 0.9], [131, 1.2], [131, 1.2], [156, 1.6], [156, 1.6], [165, 1.3], [165, 1.3], [183, 2.27], [183, 2.27], [242, 1.89], [242, 1.89], [242, 1.61], [242, 1.61], [247, 1.47], [247, 1.47]]}]}, "measured": ["Measured: volume 17.21 Å³/atom (diffraction).", "Measured: volume 17.14 Å³/atom (diffraction)."], "ground_state": {"method": "r²SCAN", "program": "dft", "energy_above_hull_meV_per_atom": 0, "magnetic_order": "antiferromagnetic"}, "notes_on_the_results": {"notes": ["The wavevectors were chosen by the learned potential PET-OMat, which gives 16.6 × 10⁻⁶/K for the mean coefficient at 300 K, on a structure that the potential relaxed and DFT didn't. In our tests such a set typically missed a denser one's mean coefficient by 1%, and one time in ten by 4%, and an axis by three times as much.", "By 1300 K its length along an axis has changed by over 1.7%, beyond which this first-order theory isn't trusted. At face value, and if the crystal stays solid, its mean coefficient is 17.2 × 10⁻⁶/K at 1300 K, which isn't counted as a result.", "No mode at these wavevectors has a negative Grüneisen parameter.", "In DFT the crystal has no imaginary mode at the wavevectors that were calculated for these numbers, near the volume that zero-point motion gives it. The electrons are smeared by 0.25 eV, which can hide an instability that comes from states near the Fermi level. The crystal is stable throughout the zone in the learned potential PET-OMat, on a structure that the potential relaxed and DFT didn't.", "A separate calculation of its harmonic spectrum, by frozen waves, found no imaginary mode at its own wavevectors."]}, "run_times": {"this_property": ["The learned potential PET-OMat, relaxation, and quasi-harmonic phonons in supercells (6-atom unit cell): 59 s on 4 vCPUs (Intel Xeon).", "r²SCAN single point, 14 runs (6 atoms, 810 k-points, spin-polarised): from 32 s to 44 s (558 eV cutoff) on 4 vCPUs (AMD EPYC), summing to 8.9 min.", "r²SCAN single point, 32 runs (12 atoms, spin-polarised): from 14 s (128 k-points) to 30 s (150 k-points) on 16 vCPUs (AMD EPYC), summing to 12 min.", "Together these used 3.8 vCPU-hours."]}}